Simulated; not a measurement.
{"formula": "Cs2KVF6", "space_group": "R-3m", "property": "band gap and magnetic moments under pressure", "method": {"name": "r²SCAN+U (U = 1 eV on V), from cells of slightly less and more volume with the shape and atoms relaxed, at 0 K", "program": "dft", "known_error": "In our tests of r²SCAN on nine mostly stiff crystals without moments, the gap's dE/d ln V was on average 1.0 eV from the measured one and its dE/dP 7 meV per GPa, though a soft crystal's error per GPa can be many times that, and those tests say nothing of a magnet's slopes."}, "notes": ["The remaining notes are on the crystal's structure and ground state.", "In our tests on five chlorides and bromides, the gap in r²SCAN with a U was up to 1.5 eV too narrow. We have tested no fluoride, whose gap may be several eV too narrow.", "r²SCAN+U can choose the wrong magnetic order, or give one to a crystal that really has none.", "With a U, an order of the d orbitals can distort a crystal far more than it really does."], "caution": "Some of these results are doubtful; see the notes after them.", "structure": {"cell": {"a": 6.385, "c": 15.72}, "sites": [["Cs", "6c", 0, 0, 0.2492], ["K", "3a", 0, 0, 0], ["V", "3b", 0, 0, 0.5], ["F", "18h", 0.144, 0.856, 0.5719]], "relaxed_in": "r²SCAN+U (U = 1 eV on V)", "starting_structure": "a measured one from the Crystallography Open Database"}, "values": {"gap_slope_with_pressure_meV_per_GPa": -10.3, "gap_slope_with_log_volume_eV": 0.42, "least_direct_gap_slope_with_log_volume_eV": 0.3, "log_moment_slope_with_log_volume": 0.02, "hydrostatic_bulk_modulus_GPa": 40.2}, "ground_state": {"method": "r²SCAN+U", "program": "dft", "energy_above_hull_meV_per_atom": 0, "band_gap_eV": 1.86, "magnetic_order": "ferromagnetic", "kind_of_order_is_decided_in_this_method": false}, "notes_on_the_results": {"notes": ["With 2% less and more volume (steps of 0.02 in ln V), and the shape and atoms relaxed, in the same magnetic order, the pressure changes by +0.85 and −0.76 GPa, which is a bulk modulus of 40.2 GPa. Each 1% of volume changes a by 0.33% and c by 0.34%.", "The r²SCAN+U gap changes by −9 meV when squeezed and by +8 meV when stretched, so dE/d ln V is 0.42 eV and dE/dP is −10.3 meV per GPa.", "The least direct gap changes by −6 meV when squeezed and by +6 meV when stretched, so its dE/d ln V is 0.30 eV and its dE/dP is −7.5 meV per GPa.", "The integral of the spin density's size, which is 0.21 μB per atom, changes by −0.03% when squeezed and by +0.03% when stretched, so d ln m/d ln V is 0.02. The net moment doesn't change.", "A slope of under 1 eV in the volume is within the method's error, so even its sign is unsure.", "The remaining notes are on the crystal's structure and ground state.", "The crystal's structure is within 0.1 Å of space group Fm-3m.", "The crystal's relaxation began in space group Fm-3m with 10 atoms in the primitive cell, and didn't keep that symmetry.", "The magnetic order is undecided, since the lowest states are too close to rank with confidence."]}, "run_times": {"this_property": ["r²SCAN+U relaxation in a fixed cell, 5 runs (10 atoms, 6×6×6 k-mesh, spin-polarised): from 9 s (1 step) to 19 s (3 steps) on 16 vCPUs (AMD EPYC), summing to 66 s.", "r²SCAN+U single point with band energies, 3 runs (10 atoms, 6×6×6 k-mesh, spin-polarised): from 11 s (bands at 30 k-points) to 14 s (bands at 35 k-points) on 16 vCPUs (AMD EPYC), summing to 37 s.", "Together these used 27 vCPU-minutes."]}}